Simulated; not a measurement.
{"formula": "C7H11O15S2Sc3", "space_group": "P-1", "property": "effective masses", "method": {"name": "r²SCAN+rVV10 without spin–orbit coupling or phonons, as the bare bands' conductivity masses, averaged over each edge's carriers at 300 K", "program": "The DFT code and BoltzTraP2 26.3.1"}, "notes": ["A carrier's mass is the harmonic mean over directions.", "The distance to the next band is the least at one k-point, among the states within 0.1 eV of the edge.", "A density-of-states mass gives the effective density of states at 300 K, and can lie under the conductivity mass where a band isn't parabolic.", "Values are capped at 50 mₑ. A heavier mass is only rough, and the interpolation's noise can make it far too light.", "Coordinates of k are in the reciprocal axes of the conventional cell.", "The remaining notes are on the crystal's structure and ground state.", "The gap in r²SCAN+rVV10 is typically 20 to 30% too narrow, by our tests."], "caution": "Some of these results are doubtful; see the notes after them.", "structure": {"cell": {"a": 7.744, "b": 9.593, "c": 11.588, "alpha": 65.91, "beta": 81.16, "gamma": 85.2}, "sites": [["Sc", "2i", 0.0045, 0.1278, 0.3517], ["Sc", "2i", 0.0717, 0.4618, 0.88], ["Sc", "2i", 0.1494, 0.4552, 0.4102], ["H", "2i", 0.0549, 0.6989, 0.2204], ["H", "2i", 0.1091, 0.7281, 0.4599], ["H", "2i", 0.1993, 0.1315, 0.8344], ["H", "2i", 0.253, 0.9145, 0.4456], ["H", "2i", 0.2648, 0.6967, 0.7268], ["H", "2i", 0.2668, 0.4801, 0.0617], ["H", "2i", 0.3074, 0.2369, 0.3426], ["H", "2i", 0.297, 0.8565, 0.2173], ["H", "2i", 0.3141, 0.4006, 0.6252], ["H", "2i", 0.3851, 0.2652, 0.5866], ["H", "2i", 0.4947, 0.7116, 0.9141], ["C", "2i", 0.1318, 0.1171, 0.0744], ["C", "2i", 0.2367, 0.0052, 0.0302], ["C", "2i", 0.2578, 0.0305, 0.9018], ["C", "2i", 0.3116, 0.8751, 0.1175], ["C", "2i", 0.3549, 0.9267, 0.8611], ["C", "2i", 0.4019, 0.7704, 0.0749], ["C", "2i", 0.4259, 0.7945, 0.9466], ["O", "2i", 0.0462, 0.5909, 0.2446], ["O", "2i", 0.0487, 0.221, 0.9955], ["O", "2i", 0.0818, 0.6225, 0.4795], ["O", "2i", 0.1264, 0.9178, 0.4638], ["O", "2i", 0.133, 0.0979, 0.1887], ["O", "2i", 0.1407, 0.6761, 0.7422], ["O", "2i", 0.1551, 0.4795, 0.0341], ["O", "2i", 0.1865, 0.2678, 0.3603], ["O", "2i", 0.2102, 1.0037, 0.658], ["O", "2i", 0.3045, 0.3542, 0.5666], ["O", "2i", 0.3276, 0.378, 0.8169], ["O", "2i", 0.3937, 0.5713, 0.3098], ["O", "2i", 0.4638, 0.4824, 0.1366], ["O", "2i", 0.4632, 0.8289, 0.6819], ["O", "2i", 0.5006, 0.0975, 0.6342], ["S", "2i", 0.3867, 0.9655, 0.6962], ["S", "2i", 0.4868, 0.5977, 0.1827]], "relaxed_in": "r²SCAN+rVV10", "starting_structure": "a measured one from the Crystallography Open Database"}, "values": {"electron_mass_mₑ": 17, "electron_masses_by_direction_mₑ": {"at 4° from the normal to the bc plane": 6.9, "at 12° from c": 45, "at 11° from the normal to the ac plane": "over 50"}, "electron_density_of_states_mass_mₑ": 8.5, "effective_density_of_conduction_states_at_300_K_per_cm3": 6.2e+20, "conduction_bottom_at": "zone-boundary point k = (0.5, 0.5, 0)", "distance_to_the_next_conduction_band_eV": 0.26, "hole_mass_mₑ": 43, "hole_masses_by_direction_mₑ": {"at 10° from b": 24, "at 9° from the normal to the bc plane": "over 50", "at 10° from the normal to the ab plane": "over 50"}, "hole_density_of_states_mass_mₑ": 17, "effective_density_of_valence_states_at_300_K_per_cm3": 1.8e+21, "valence_top_at": "near k = (0.26, 0.41, 0.73)", "distance_to_the_next_valence_band_eV": 0.0}, "ground_state": {"method": "r²SCAN+rVV10", "program": "dft", "energy_above_hull_meV_per_atom": 108, "magnetic_order": "none"}, "notes_on_the_results": {"notes": ["Electrons, whose edge lies at the zone-boundary point k = (0.5, 0.5, 0): 6.94 mₑ at 4° from the normal to the bc plane, 44.7 at 12° from c and 130 at 11° from the normal to the ac plane, with a harmonic mean of 17.3. Their density-of-states mass, with all bands and valleys, is 8.45 mₑ. At the edge's own wavevector, the next band lies 0.47 eV higher. Among the states within 0.1 eV of the edge, that vertical distance falls to about 0.26 eV.", "The valence band comes within 0.02 eV of its top at the zone-boundary point k = (0.5, 0.5, 0) too.", "Holes, whose edge lies at a point near k = (0.26, 0.41, 0.73): 23.9 mₑ at 10° from b, 54 at 9° from the normal to the bc plane and 110 at 10° from the normal to the ab plane, with a harmonic mean of 43.2. Their band comes within 0.02 eV of that edge at the zone-boundary point k = (0.5, 0.5, 0), where the gap counts as direct. Their density-of-states mass, with all bands and valleys, is 17.0 mₑ. At the edge's own wavevector, the next band lies 0.09 eV lower. Among the states within 0.1 eV of the edge, that vertical distance falls to zero.", "HSE06 puts the valence top at zone-boundary point k = (0, 0, 0.5), so the holes' masses may differ from these."], "on_the_method": {"known_error": "We have no test on bands as narrow as its electrons' and holes', whose masses depend strongly on the functional, and whose real carriers often hop as small polarons."}}, "run_times": {"this_property": ["r²SCAN+rVV10 single point with band energies, 5 runs (76 atoms, 18 k-points): from 14 s (bands at 1 k-point) to 2.2 min (bands at 320 k-points) on 16 vCPUs (AMD EPYC), summing to 6.2 min.", "BoltzTraP2, band interpolation and Boltzmann transport (76 atoms, 13 bands, 179 irreducible k-points): 3 s on 4 vCPUs (AMD EPYC).", "Together these used 99 vCPU-minutes."]}}